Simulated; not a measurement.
{"formula": "Ti2AuB2", "space_group": "Cmmm", "property": "electric field gradients and quadrupole couplings", "method": {"name": "r²SCAN", "program": "dft", "known_error": "These runs use's own PAW data, which differ from the ground state's."}, "notes": ["The gradients are for atoms at rest. Vzz is the tensor's principal value of largest size. A coupling is the size of eQVzz/h, for the isotope's tabulated quadrupole moment Q (Stone, IAEA, INDC(NDS)-0833, 2021).", "Spin–orbit coupling is left out, which can move the gradients at and beside Au. In our tests it moved some heavy elements' by next to nothing, and Bi's in Bi₂Se₃ by over half."], "caution": "Some of these results are doubtful; see the notes after them.", "values": {"sites": {"Ti": {"Vzz_1e21_V_per_m2": -0.98, "asymmetry": 0.98, "isotope": "49Ti", "quadrupole_coupling_size_MHz": 5.88, "highest_NQR_line_MHz": 1.13}, "Au": {"Vzz_1e21_V_per_m2": 13.2, "asymmetry": 0.55, "Vzz_axis": "along a", "isotope": "197Au", "quadrupole_coupling_size_MHz": 175, "highest_NQR_line_MHz": 91.9}, "B": {"Vzz_1e21_V_per_m2": 0.58, "asymmetry": 0.22, "isotope": "11B", "quadrupole_coupling_size_MHz": 0.572, "highest_NQR_line_MHz": 0.288}}}, "structure": {"cell": {"a": 3.049, "b": 11.378, "c": 3.388}, "sites": [["Ti", "4i", 0, 0.1483, 0], ["Au", "2c", 0.5, 0, 0.5], ["B", "4j", 0, 0.2889, 0.5]], "relaxed_in": "r²SCAN", "starting_structure": "a calculated one from the Open Quantum Materials Database"}, "ground_state": {"method": "r²SCAN", "program": "dft", "energy_above_hull_meV_per_atom": 66, "magnetic_order": "none"}, "notes_on_the_results": {"notes": ["By Löwdin's projections in the DFT code, Au's d orbitals hold 9.48 electrons, and dxy + dx²−y² − (dxz + dyz)/2 − dz² is −0.05, with z along the axis of Vzz. These counts move charge from anions to cations, so they compare only between sites with like neighbours, and to about 0.03 electron. A positive imbalance makes Vzz more positive, but uneven p orbitals, which aren't counted, often outweigh it.", "The gradient at Au is less sure than the known error says. Those of linear gold(I) were 11 to 38% too small, and those of square-planar gold(III) up to 1.9 mm/s off, most of all where the measured one is near zero.", "At Ti and B, a coarser mesh of k-points may change the gradient by up to a quarter, or by 0.04 × 10²¹ V/m² where it is small.", "Where the asymmetry is near 1, Vzz's sign and axis say little."]}, "run_times": {"this_property": ["r²SCAN single point with electric field gradients (5 atoms, 6,804 k-points): 65 s on 4 vCPUs (Intel Xeon).", "r²SCAN single point with electric field gradients on a coarser k-mesh as a check (5 atoms, 3,234 k-points): 20 s on 4 vCPUs (Intel Xeon).", "r²SCAN single point (5 atoms, 1,760 k-points): 14 s on 4 vCPUs (AMD EPYC).", "Together these used 6.6 vCPU-minutes."]}}